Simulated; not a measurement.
{"material": "amorphous SiO₂/largely crystalline HfO₂ with an oxide layer of 75% Yb and 25% Ti", "family": "dipole layers between amorphous silica and largely crystalline hafnia", "design": {"dopant": "Ti", "codopant": "Yb", "share": 75}, "added_cations_1e14_per_cm2": {"Ti": 1.81, "Yb": 5.44}, "method": "Learned potentials made this structure. NEP89 quenched the two films, and PET-MAD relaxed them, and then, with every mass set to 25 u, melted the middle of the stack at 5000 K, held it at 3200 K for 4.5 ps, cooled it to 1400 K in 9 ps and then to 100 K, and relaxed it. r²SCAN in VASP at 420 eV (PAW, Γ point, dipole correction) then relaxed it for up to 12 steps, towards 0.12 eV/Å. Atoms tagged 0 stayed where the potentials put them, and those tagged 2 moved as one body. A threshold shift is the vacuum step of a blank, which is the same stack with a layer of HfO₂, less this stack's. The learned potential is poor for open 4f shells, so it melted Lu in place of Yb, and only the DFT relaxation tells the two apart. There Yb is trivalent, with its 4f electrons held in the core, so their levels are left out of the gap. Our DFT code has no PAW file of Eu, Gd or Yb with 4f in the core, so VASP calculated these cells. The undoped ones are our DFT code's.", "check_against_measurements": "This method missed its check: for six elements, differences between mean shifts were 0.32 V off, where 0.25 was allowed and predicting no change gives 0.44. That supports a large change's direction, and not its size. The other quantities are unchecked. Measured with Ti alone, in other stacks: about +0.25 V for 1 nm of its oxide (Maeng et al., Applied Physics Letters 96, 082905, 2010). No measured shift was compared for Yb.", "limits": "There is no silicon channel, gate metal or fixed charge, and the layer was put at the interface by hand. The potentials have no explicit long-range electrostatics. PET-MAD's energies favour large dipoles more than r²SCAN's do, so it probably exaggerates differences between layers. The slab's free faces can set its gap. The melt's height is fixed by an assumed volume for each oxide, which the added thickness mostly repeats.", "note": "This is one small glass. Its step scatters from glass to glass by 0.6 to 1.2 V, depending on the layer, so only the mean of many is a prediction. A state's shares are of its weight inside VASP's PAW spheres, and another division would give other shares.", "zero_of_the_shifts": "The blank only adds HfO₂ to HfO₂, which should shift nothing, yet its vacuum step lies 0.26 ± 0.05 V from that of the stack with no layer, for an unknown cause. So the zero of these shifts is unsure by about that much, and those from the blank were mostly more negative than the measured ones. This layer's mean shift is negative from the blank and positive from the stack with no layer, so the calculation doesn't show which way it moves a threshold.", "threshold_shift_of_all_cells_V": {"mean": -0.137, "standard_error": 0.068, "cells": 126, "mean_from_the_stack_with_no_layer": 0.123}, "r2SCAN": {"vacuum_step_hafnia_less_silica_eV": -0.125, "slab_gap_eV": 3.505, "highest_filled_state_shares": {"O": 0.88, "Si": 0.0, "Hf": 0.08, "Yb": 0.04, "Ti": 0.0}, "lowest_empty_state_shares": {"O": 0.1, "Si": 0.0, "Hf": 0.05, "Yb": 0.04, "Ti": 0.81}, "threshold_shift_V": -1.227, "largest_force_left_eV_per_angstrom": 0.301, "dopants": {"Ti": {"effective_coordination_number": 4.83, "oxygen_bond_angstrom": 1.887, "share_of_its_oxygens_on_Si": 0.1, "share_of_its_oxygens_on_Hf": 0.8}, "Yb": {"effective_coordination_number": 4.66, "oxygen_bond_angstrom": 2.174, "share_of_its_oxygens_on_Si": 0.1, "share_of_its_oxygens_on_Hf": 0.71}}, "Si_O_Si_bridges": 47, "oxygens_on_one_Si": 2, "O_O_bonds": 0}, "structure_from_the_learned_potentials": {"cell_angstrom": [10.5, 10.5, 29.0], "elements": "O O O O Si O O Si O Si O Si O O O O O Si Si O O Si Si Si O Si O O O Si O O O Si Si O O O Si O Si O O Si O Si O O Si O O O O O Si O O O O O O Si O Si Si O O O Si O O Si O O Hf O O O O O Hf O Hf Hf O O O Hf Hf O Hf Hf O O Hf Hf O O O O O O O O O Hf O O Hf Hf O O O O O O O Hf O O O Hf Hf Hf O Hf Hf O O O Hf O O O Hf O O O Hf O Hf O Hf O O O O O O Yb O Yb O O O Ti Yb O O Ti Yb Yb O O Yb", "tags": "111010101100111010101010011111110101000001110000000000011001110011110001112212122212112122222111111122121221212212112121112111222212211221112122111111111111111111111", "positions_angstrom": [[2.443, 5.874, 11.543], [7.754, 8.396, 9.606], [9.839, 2.512, 12.011], [5.884, 2.443, 5.53], [0.673, 1.792, 11.492], [0.564, 1.267, 5.445], [7.172, 2.153, 12.336], [8.22, 1.629, 8.33], [8.741, 6.056, 9.476], [3.643, 5.414, 10.524], [4.979, 0.571, 7.295], [3.121, 4.092, 7.713], [6.646, 9.67, 11.679], [0.522, 9.436, 9.753], [1.042, 8.112, 11.983], [8.508, 2.124, 5.29], [9.178, 9.325, 11.652], [9.2, 8.319, 5.907], [1.45, 8.326, 9.011], [8.0, 7.351, 5.301], [5.578, 0.805, 9.911], [5.835, 0.018, 8.548], [7.791, 8.618, 11.212], [1.862, 1.843, 8.807], [3.276, 1.653, 5.661], [4.334, 7.845, 9.074], [8.346, 2.074, 9.89], [3.131, 4.938, 9.082], [10.232, 5.815, 11.667], [1.045, 6.649, 11.246], [8.081, 4.368, 11.35], [0.983, 6.897, 9.642], [7.012, 6.582, 7.578], [8.698, 5.824, 11.089], [3.934, 6.487, 6.2], [2.967, 8.587, 9.482], [9.583, 1.3, 7.527], [5.411, 6.386, 5.505], [4.66, 1.943, 6.48], [0.157, 7.94, 5.258], [6.974, 6.236, 5.977], [0.318, 8.399, 15.662], [3.158, 1.971, 9.82], [8.312, 2.75, 11.392], [1.915, 0.639, 7.716], [9.534, 1.0, 5.923], [1.792, 3.168, 7.845], [2.84, 7.321, 5.34], [8.152, 7.243, 8.538], [7.395, 0.229, 8.142], [2.162, 9.77, 5.454], [4.149, 7.168, 7.641], [7.429, 4.682, 5.658], [3.195, 5.057, 6.425], [1.643, 8.293, 5.838], [0.797, 0.271, 12.023], [4.642, 6.671, 10.203], [9.048, 9.944, 5.656], [7.467, 2.858, 7.572], [1.937, 4.534, 14.879], [4.176, 4.047, 11.273], [5.307, 0.1, 11.34], [4.41, 3.12, 7.569], [1.981, 0.748, 6.07], [3.571, 2.522, 11.294], [0.657, 1.839, 9.877], [5.445, 8.981, 8.854], [2.077, 2.491, 12.131], [7.337, 3.072, 5.964], [9.196, 7.953, 7.51], [1.437, 8.235, 7.434], [0.252, 9.404, 11.365], [0.565, 2.344, 15.964], [0.445, 8.886, 20.069], [2.223, 0.429, 23.314], [0.47, 6.828, 23.738], [6.484, 3.643, 17.721], [2.226, 9.676, 21.73], [7.962, 0.608, 16.644], [5.724, 9.683, 21.726], [9.222, 0.43, 23.312], [5.723, 7.156, 21.927], [9.085, 9.597, 19.601], [5.723, 0.433, 23.311], [7.397, 8.396, 20.157], [9.521, 0.874, 18.813], [5.723, 1.906, 21.921], [5.66, 7.307, 15.431], [7.474, 8.27, 22.21], [7.474, 4.388, 23.683], [5.723, 5.682, 23.315], [0.475, 3.016, 22.212], [3.974, 4.387, 23.687], [7.065, 6.488, 16.893], [5.488, 10.057, 19.57], [6.239, 10.241, 16.216], [7.335, 0.388, 19.76], [7.052, 2.856, 15.023], [1.964, 3.415, 17.814], [1.514, 0.358, 18.031], [0.473, 4.386, 23.684], [9.224, 7.151, 21.918], [8.755, 8.25, 18.074], [7.476, 6.83, 23.737], [5.604, 0.506, 14.387], [7.474, 3.02, 22.21], [2.223, 7.148, 21.924], [7.857, 5.704, 19.454], [3.972, 8.268, 22.214], [9.346, 4.395, 19.545], [7.474, 9.638, 23.685], [0.472, 9.635, 23.681], [2.767, 6.11, 19.143], [2.223, 1.899, 21.923], [7.211, 8.623, 15.296], [0.278, 5.33, 18.607], [3.971, 6.828, 23.742], [5.886, 4.355, 19.554], [9.224, 1.902, 21.923], [9.181, 3.28, 17.808], [4.058, 3.574, 19.976], [2.185, 4.353, 19.538], [3.973, 3.019, 22.212], [3.989, 7.248, 18.211], [2.499, 0.262, 14.617], [2.331, 9.717, 19.581], [2.223, 5.679, 23.316], [5.723, 4.434, 21.728], [3.973, 1.579, 23.738], [3.975, 9.637, 23.687], [7.368, 4.556, 16.082], [7.472, 1.58, 23.736], [9.221, 9.679, 21.727], [4.004, 8.479, 20.065], [7.598, 1.729, 18.237], [9.224, 4.428, 21.726], [0.473, 1.577, 23.742], [0.482, 3.092, 20.044], [0.48, 2.007, 17.944], [5.814, 8.628, 18.015], [9.223, 5.682, 23.31], [7.514, 3.147, 20.066], [0.474, 8.265, 22.209], [2.226, 4.428, 21.731], [4.672, 1.569, 12.037], [4.535, 9.029, 15.793], [4.395, 7.268, 13.834], [9.184, 5.411, 15.741], [5.703, 0.82, 17.857], [0.534, 4.597, 16.45], [4.146, 6.285, 16.436], [3.86, 5.246, 14.488], [3.792, 0.53, 19.783], [5.517, 6.247, 19.136], [4.284, 3.108, 14.192], [7.186, 7.241, 18.679], [8.998, 7.632, 16.054], [7.859, 7.066, 11.786], [6.105, 5.379, 14.772], [5.936, 2.226, 13.818], [1.757, 9.64, 16.271], [3.913, 9.438, 13.774], [4.105, 9.651, 11.695], [2.615, 8.632, 17.887], [2.2, 2.384, 14.534]]}, "structure_after_r2SCAN": {"cell_angstrom": [10.5, 10.5, 29.0], "elements": "O O O O Si O O Si O Si O Si O O O O O Si Si O O Si Si Si O Si O O O Si O O O Si Si O O O Si O Si O O Si O Si O O Si O O O O O Si O O O O O O Si O Si Si O O O Si O O Si O O Hf O O O O O Hf O Hf Hf O O O Hf Hf O Hf Hf O O Hf Hf O O O O O O O O O Hf O O Hf Hf O O O O O O O Hf O O O Hf Hf Hf O Hf Hf O O O Hf O O O Hf O O O Hf O Hf O Hf O O O O O O Yb O Yb O O O Ti Yb O O Ti Yb Yb O O Yb", "tags": "111010101100111010101010011111110101000001110000000000011001110011110001112212122212112122222111111122121221212212112121112111222212211221112122111111111111111111111", "positions_angstrom": [[2.447, 5.839, 11.524], [7.752, 8.39, 9.603], [9.844, 2.514, 12.002], [5.884, 2.443, 5.53], [0.684, 1.792, 11.503], [0.564, 1.267, 5.445], [7.166, 2.129, 12.274], [8.22, 1.629, 8.33], [8.753, 6.055, 9.46], [3.663, 5.38, 10.53], [4.979, 0.571, 7.295], [3.121, 4.092, 7.713], [6.664, 9.639, 11.692], [0.536, 9.424, 9.75], [1.036, 8.078, 11.969], [8.508, 2.124, 5.29], [9.194, 9.284, 11.648], [9.2, 8.319, 5.907], [1.462, 8.31, 9.015], [8.0, 7.351, 5.301], [5.572, 0.75, 9.936], [5.835, 0.018, 8.548], [7.802, 8.591, 11.214], [1.862, 1.843, 8.807], [3.276, 1.653, 5.661], [4.352, 7.83, 9.083], [8.37, 2.067, 9.877], [3.134, 4.929, 9.083], [10.233, 5.789, 11.646], [1.054, 6.618, 11.235], [8.074, 4.35, 11.32], [0.989, 6.878, 9.628], [7.012, 6.582, 7.578], [8.701, 5.799, 11.072], [3.934, 6.487, 6.2], [2.98, 8.566, 9.491], [9.583, 1.3, 7.527], [5.411, 6.386, 5.505], [4.66, 1.943, 6.48], [0.157, 7.94, 5.258], [6.974, 6.236, 5.977], [0.608, 8.034, 15.862], [3.168, 1.951, 9.803], [8.326, 2.742, 11.374], [1.915, 0.639, 7.716], [9.534, 1.0, 5.923], [1.792, 3.168, 7.845], [2.84, 7.321, 5.34], [8.152, 7.243, 8.538], [7.395, 0.229, 8.142], [2.162, 9.77, 5.454], [4.149, 7.168, 7.641], [7.429, 4.682, 5.658], [3.195, 5.057, 6.425], [1.643, 8.293, 5.838], [0.787, 0.264, 12.018], [4.665, 6.639, 10.194], [9.048, 9.944, 5.656], [7.467, 2.858, 7.572], [2.117, 4.19, 15.073], [4.19, 3.996, 11.249], [5.293, 0.042, 11.37], [4.41, 3.12, 7.569], [1.981, 0.748, 6.07], [3.579, 2.476, 11.292], [0.668, 1.851, 9.884], [5.451, 8.97, 8.822], [2.103, 2.448, 12.132], [7.337, 3.072, 5.964], [9.196, 7.953, 7.51], [1.437, 8.235, 7.434], [0.267, 9.385, 11.366], [0.802, 1.937, 16.061], [0.712, 8.473, 20.203], [2.491, -0.059, 23.449], [0.739, 6.34, 23.873], [6.76, 3.222, 17.83], [2.494, 9.188, 21.864], [8.245, 0.545, 16.571], [5.992, 9.195, 21.861], [9.49, -0.058, 23.447], [5.992, 6.668, 22.062], [9.35, 9.135, 19.742], [5.991, -0.055, 23.445], [7.636, 7.947, 20.292], [9.779, 0.337, 18.802], [5.991, 1.418, 22.055], [5.82, 7.122, 15.832], [7.742, 7.782, 22.345], [7.742, 3.9, 23.818], [5.991, 5.195, 23.45], [0.743, 2.528, 22.347], [4.242, 3.899, 23.821], [7.317, 6.151, 17.029], [5.802, 9.534, 19.67], [6.593, 10.137, 16.087], [7.626, -0.086, 19.869], [7.209, 2.665, 15.014], [2.208, 2.931, 17.937], [1.852, -0.072, 18.143], [0.741, 3.898, 23.818], [9.492, 6.663, 22.052], [8.979, 7.833, 18.22], [7.744, 6.342, 23.872], [5.83, 0.323, 14.286], [7.742, 2.532, 22.344], [2.491, 6.661, 22.059], [8.133, 5.218, 19.578], [4.24, 7.78, 22.349], [9.616, 3.917, 19.705], [7.742, 9.15, 23.82], [0.74, 9.147, 23.815], [2.989, 5.571, 19.486], [2.491, 1.411, 22.057], [7.441, 8.387, 15.518], [0.555, 4.85, 18.796], [4.239, 6.34, 23.877], [6.147, 3.831, 19.709], [9.492, 1.414, 22.057], [9.488, 2.836, 17.965], [4.331, 3.049, 20.114], [2.447, 3.78, 19.704], [4.241, 2.531, 22.346], [4.168, 6.733, 18.567], [2.74, -0.05, 14.716], [2.596, 9.284, 19.728], [2.491, 5.191, 23.45], [5.991, 3.946, 21.863], [4.241, 1.091, 23.873], [4.243, 9.149, 23.822], [7.534, 4.244, 16.213], [7.74, 1.092, 23.87], [9.489, 9.191, 21.862], [4.254, 8.014, 20.242], [7.904, 1.295, 18.373], [9.492, 3.94, 21.861], [0.741, 1.089, 23.876], [0.735, 2.585, 20.186], [0.733, 1.524, 18.005], [5.95, 8.018, 18.178], [9.491, 5.194, 23.444], [7.788, 2.651, 20.187], [0.742, 7.777, 22.344], [2.494, 3.94, 21.866], [4.634, 1.484, 12.028], [4.821, 8.943, 15.937], [4.544, 7.074, 14.162], [9.377, 5.041, 15.91], [6.092, 0.287, 17.926], [0.705, 4.166, 16.641], [4.297, 6.015, 16.688], [4.019, 5.049, 14.758], [4.136, 0.025, 19.863], [5.77, 5.692, 19.295], [4.419, 2.913, 14.262], [7.408, 6.759, 18.856], [9.249, 7.283, 16.207], [7.851, 7.032, 11.767], [6.228, 5.181, 15.022], [6.048, 2.106, 13.827], [2.184, 9.19, 16.419], [4.211, 9.212, 13.865], [4.158, 9.526, 11.768], [2.832, 8.123, 18.105], [2.379, 2.061, 14.623]]}, "run_times": ["melt and quench of 2 cells with the learned potential PET-MAD, 64 runs (165 atoms): 2,220 to 6,643 s each on 4 vCPUs (AMD EPYC, Intel Xeon).", "r²SCAN relaxation in VASP, 127 runs (165 atoms): 1,233 to 15,288 s each on 16 vCPUs (AMD EPYC, Intel Xeon).", "HSE06 single point in VASP, 4 runs (165 atoms): 1,239 to 1,842 s each on 16 vCPUs (AMD EPYC, Intel Xeon)."]}